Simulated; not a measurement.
{"formula": "NbMn4Pt", "space_group": "F-43m", "property": "altermagnetism and spin splitting", "method": {"name": "r²SCAN", "program": "dft", "known_error": "Its classing of a given order agreed with a second analysis for all 137 antiferromagnets in our tests, so it is as sure as the calculated order and structure."}, "notes": ["The values leave out spin–orbit coupling.", "The remaining notes are on the crystal's structure and ground state.", "r²SCAN can give a metal moments that are too large, or that the real one lacks, and can choose the wrong order."], "caution": "The crystal's structure or ground state is in some doubt; see the notes after the results.", "structure": {"cell": {"a": 6.938}, "sites": [["Nb", "4a", 0, 0, 0], ["Mn", "16e", 0.6236, 0.6236, 0.6236], ["Pt", "4c", 0.25, 0.25, 0.25]], "relaxed_in": "r²SCAN", "starting_structure": "a calculated one from the Alexandria database"}, "values": {"is_altermagnet": false, "largest_spin_moment_within_a_sphere_μB": 2.93, "best_other_order_less_best_altermagnet_meV_per_magnetic_atom": -33}, "ground_state": {"method": "r²SCAN", "program": "dft", "energy_above_hull_meV_per_atom": 201, "magnetic_order": "antiferromagnetic"}, "notes_on_the_results": {"notes": ["In the calculated order, spins are opposed in 2/3 of the Mn–Mn pairs at 2.42 Å and in none at 2.48 Å. The real crystal's pattern can be another.", "It isn't an altermagnet, since a translation takes one spin's atoms to the other's, which makes the two spins' bands the same at every k-point. Of the orders that were searched, the best altermagnet lies 33 meV per Mn higher. That compares the best order of each sort on the structure and k-points of the search's rougher runs, and so leaves out what each gains by relaxing.", "The remaining notes are on the crystal's structure and ground state.", "In its magnetic order, a distortion strains the crystal by up to 0.9% and shifts atoms by up to 0.04 Å, which is averaged out in the structure that is given."]}}